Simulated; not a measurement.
{"material": "amorphous SiO₂/largely crystalline HfO₂ with an oxide layer of 75% Gd and 25% Li", "family": "dipole layers between amorphous silica and largely crystalline hafnia", "design": {"dopant": "Gd", "codopant": "Li", "share": 25}, "added_cations_1e14_per_cm2": {"Gd": 5.44, "Li": 1.81}, "method": "Learned potentials made this structure. NEP89 quenched the two films, and PET-MAD relaxed them, and then, with every mass set to 25 u, melted the middle of the stack at 5000 K, held it at 3200 K for 4.5 ps, cooled it to 1400 K in 9 ps and then to 100 K, and relaxed it. r²SCAN in VASP at 420 eV (PAW, Γ point, dipole correction) then relaxed it for up to 12 steps, towards 0.12 eV/Å. Atoms tagged 0 stayed where the potentials put them, and those tagged 2 moved as one body. A threshold shift is the vacuum step of a blank, which is the same stack with a layer of HfO₂, less this stack's. The learned potential is poor for open 4f shells, so it melted Y in place of Gd, and only the DFT relaxation tells the two apart. There Gd is trivalent, with its 4f electrons held in the core, so their levels are left out of the gap. Our DFT code has no PAW file of Eu, Gd or Yb with 4f in the core, so VASP calculated these cells. The undoped ones are our DFT code's.", "check_against_measurements": "This method missed its check: for six elements, differences between mean shifts were 0.32 V off, where 0.25 was allowed and predicting no change gives 0.44. That supports a large change's direction, and not its size. The other quantities are unchecked. Measured with Gd alone, in other stacks: about −0.35 V from a cap of unknown dose, though +0.11 V without the gate's silicon overlayer (Caraveo-Frescas et al., Applied Physics Letters, 2012). No measured shift was compared for Li.", "limits": "There is no silicon channel, gate metal or fixed charge, and the layer was put at the interface by hand. The potentials have no explicit long-range electrostatics. PET-MAD's energies favour large dipoles more than r²SCAN's do, so it probably exaggerates differences between layers. The slab's free faces can set its gap. The melt's height is fixed by an assumed volume for each oxide, which the added thickness mostly repeats.", "note": "This is one small glass. Its step scatters from glass to glass by 0.6 to 1.2 V, depending on the layer, so only the mean of many is a prediction. A state's shares are of its weight inside VASP's PAW spheres, and another division would give other shares.", "zero_of_the_shifts": "The blank only adds HfO₂ to HfO₂, which should shift nothing, yet its vacuum step lies 0.26 ± 0.05 V from that of the stack with no layer, for an unknown cause. So the zero of these shifts is unsure by about that much, and those from the blank were mostly more negative than the measured ones.", "threshold_shift_of_all_cells_V": {"mean": -0.629, "standard_error": 0.085, "cells": 126, "mean_from_the_stack_with_no_layer": -0.366}, "r2SCAN": {"vacuum_step_hafnia_less_silica_eV": -0.897, "slab_gap_eV": 4.566, "highest_filled_state_shares": {"O": 0.94, "Si": 0.0, "Hf": 0.05, "Gd": 0.01, "Li": 0.0}, "lowest_empty_state_shares": {"O": 0.14, "Si": 0.0, "Hf": 0.85, "Gd": 0.01, "Li": 0.0}, "threshold_shift_V": -0.695, "largest_force_left_eV_per_angstrom": 0.157, "dopants": {"Gd": {"effective_coordination_number": 5.29, "oxygen_bond_angstrom": 2.258, "share_of_its_oxygens_on_Si": 0.15, "share_of_its_oxygens_on_Hf": 0.88}, "Li": {"effective_coordination_number": 3.17, "oxygen_bond_angstrom": 2.029, "share_of_its_oxygens_on_Si": 1.0, "share_of_its_oxygens_on_Hf": 0.0}}, "Si_O_Si_bridges": 45, "oxygens_on_one_Si": 6, "O_O_bonds": 0}, "structure_from_the_learned_potentials": {"cell_angstrom": [10.5, 10.5, 29.0], "elements": "O O O Si O O Si O O Si Si Si O O Si Si O Si O Si O Si Si Si O O Si O Si O O O Si Si O O Si O O Si O O Si O O O O O O O O O O Si O Si Si O O Si O O O O O O O O Si O O O O O O O Hf Hf Hf Hf Hf Hf O Hf O Hf O O O O Hf O Hf O O O Hf O O Hf O O O O O O Hf Hf O O O O Hf Hf O O O O O O O O O O Hf O O O O O Hf Hf Hf Hf O Hf O Hf O O O O O Hf O Gd Gd O O O O Gd Gd O Gd Li O O O O Gd Li", "tags": "100100001000001110111101111100100010100001000010111100110001100001110101211222212111111212221122221122111111212121212111212221212211222212121221111111111111111111", "positions_angstrom": [[1.644, 2.71, 11.246], [1.394, 6.51, 7.526], [8.62, 4.161, 5.269], [9.577, 5.896, 10.473], [8.257, 10.079, 8.808], [5.277, 7.773, 5.74], [3.845, 8.242, 6.308], [9.301, 0.424, 6.707], [4.917, 8.422, 10.218], [4.896, 7.31, 9.019], [1.675, 0.043, 8.894], [8.517, 4.153, 8.396], [9.757, 8.275, 7.44], [2.667, 0.768, 7.857], [8.374, 10.449, 10.419], [7.165, 1.918, 11.039], [6.9, 2.806, 12.379], [6.628, 7.547, 6.594], [4.562, 5.904, 9.73], [2.847, 1.688, 10.945], [3.93, 2.221, 9.894], [7.663, 6.922, 12.771], [4.367, 3.67, 6.311], [4.954, 8.238, 11.838], [9.059, 9.461, 11.429], [10.49, 4.731, 11.074], [1.348, 4.216, 11.78], [2.043, 10.478, 13.8], [2.022, 5.938, 6.143], [6.277, 7.185, 8.161], [4.15, 6.866, 12.182], [3.202, 4.806, 6.177], [3.911, 0.792, 6.846], [8.727, 9.536, 7.358], [6.465, 2.598, 9.733], [3.847, 7.892, 7.912], [3.573, 0.253, 13.369], [3.892, 2.138, 5.888], [4.679, 3.568, 7.901], [0.535, 7.675, 8.246], [0.061, 2.708, 6.437], [8.732, 1.553, 10.767], [7.195, 4.681, 5.939], [7.486, 8.92, 6.526], [1.434, 8.998, 8.49], [0.747, 5.16, 5.426], [6.533, 7.971, 12.187], [3.81, 9.864, 6.066], [10.422, 6.99, 9.613], [6.787, 0.292, 11.088], [8.34, 7.748, 13.963], [5.569, 3.89, 14.456], [7.202, 4.192, 7.477], [10.064, 4.243, 6.088], [8.885, 6.706, 11.705], [4.019, 5.555, 11.22], [5.148, 2.332, 8.829], [7.341, 6.294, 5.878], [0.371, 0.977, 8.693], [6.097, 4.122, 12.94], [2.23, 0.269, 10.398], [2.702, 7.331, 5.554], [9.688, 4.899, 7.54], [8.979, 2.593, 8.513], [5.714, 4.137, 5.461], [2.496, 5.152, 11.098], [4.9, 4.381, 11.889], [8.382, 5.072, 9.717], [9.943, 1.676, 7.562], [4.318, 9.45, 12.672], [5.21, 1.019, 7.842], [2.905, 5.784, 16.253], [9.996, 0.742, 23.731], [1.082, 1.285, 17.73], [1.131, 9.245, 17.976], [1.246, 3.135, 21.716], [2.999, 4.552, 22.197], [1.246, 1.89, 23.303], [8.252, 7.134, 23.306], [9.995, 5.164, 18.095], [6.498, 4.554, 22.196], [8.296, 2.74, 19.579], [8.227, 1.361, 17.896], [8.126, 8.194, 19.698], [3.008, 9.538, 16.196], [6.6, 0.207, 18.31], [6.476, 6.967, 19.862], [8.258, 8.384, 21.724], [0.843, 7.836, 14.42], [1.248, 5.663, 21.916], [9.999, 9.799, 22.209], [1.25, 8.384, 21.723], [2.758, 5.6, 18.335], [9.892, 1.504, 19.751], [10.002, 8.431, 23.686], [2.998, 8.433, 23.679], [8.248, 1.888, 23.301], [2.996, 3.185, 23.672], [6.493, 1.695, 19.753], [6.695, 5.489, 18.401], [9.997, 3.184, 23.677], [4.747, 0.414, 21.913], [9.966, 9.246, 19.99], [6.56, 0.132, 16.167], [6.48, 4.239, 20.056], [3.018, 7.018, 19.823], [4.76, 8.001, 19.579], [1.223, 9.486, 15.333], [4.749, 5.667, 21.908], [8.133, 9.228, 17.985], [6.495, 3.184, 23.667], [5.012, 9.213, 17.927], [2.996, 9.801, 22.206], [4.962, 9.439, 15.848], [3.002, 5.99, 23.725], [8.242, 4.066, 18.009], [8.25, 0.411, 21.917], [9.933, 4.236, 20.015], [9.923, 9.873, 16.077], [4.887, 1.39, 17.74], [2.997, 0.744, 23.728], [4.736, 6.417, 18.098], [1.245, 0.412, 21.918], [4.745, 3.14, 21.713], [6.497, 9.802, 22.205], [3.196, 1.748, 19.678], [6.499, 5.99, 23.724], [0.915, 6.563, 18.665], [8.253, 3.135, 21.715], [8.25, 5.664, 21.913], [9.977, 0.158, 18.093], [4.822, 2.882, 19.435], [4.746, 1.89, 23.297], [4.751, 7.137, 23.303], [9.998, 5.989, 23.729], [9.999, 4.55, 22.201], [6.5, 9.516, 20.052], [1.249, 7.136, 23.308], [9.924, 5.97, 16.22], [6.5, 8.432, 23.677], [3.025, 9.48, 20.02], [4.749, 8.389, 21.721], [6.495, 0.744, 23.726], [1.348, 8.242, 19.65], [5.374, 3.935, 17.549], [8.615, 7.742, 16.152], [2.954, 0.205, 18.177], [3.67, 1.455, 12.311], [4.531, 0.66, 14.635], [3.218, 4.312, 19.825], [7.007, 5.471, 13.059], [1.171, 5.784, 14.984], [5.75, 2.212, 15.937], [5.277, 7.806, 14.944], [1.251, 2.729, 19.504], [9.97, 8.295, 12.574], [1.299, 4.419, 13.355], [8.655, 6.632, 18.613], [1.261, 4.195, 17.816], [6.989, 6.309, 16.561], [5.043, 5.846, 15.749], [7.563, 9.58, 12.632]]}, "structure_after_r2SCAN": {"cell_angstrom": [10.5, 10.5, 29.0], "elements": "O O O Si O O Si O O Si Si Si O O Si Si O Si O Si O Si Si Si O O Si O Si O O O Si Si O O Si O O Si O O Si O O O O O O O O O O Si O Si Si O O Si O O O O O O O O Si O O O O O O O Hf Hf Hf Hf Hf Hf O Hf O Hf O O O O Hf O Hf O O O Hf O O Hf O O O O O O Hf Hf O O O O Hf Hf O O O O O O O O O O Hf O O O O O Hf Hf Hf Hf O Hf O Hf O O O O O Hf O Gd Gd O O O O Gd Gd O Gd Li O O O O Gd Li", "tags": "100100001000001110111101111100100010100001000010111100110001100001110101211222212111111212221122221122111111212121212111212221212211222212121221111111111111111111", "positions_angstrom": [[1.657, 2.587, 11.171], [1.394, 6.51, 7.526], [8.62, 4.161, 5.269], [9.604, 5.851, 10.442], [8.257, 10.079, 8.808], [5.277, 7.773, 5.74], [3.845, 8.242, 6.308], [9.301, 0.424, 6.707], [4.88, 8.392, 10.236], [4.896, 7.31, 9.019], [1.675, 0.043, 8.894], [8.517, 4.153, 8.396], [9.757, 8.275, 7.44], [2.667, 0.768, 7.857], [8.409, 10.376, 10.42], [7.224, 1.852, 10.975], [7.01, 2.751, 12.302], [6.628, 7.547, 6.594], [4.619, 5.877, 9.7], [2.894, 1.588, 10.958], [3.98, 2.171, 9.933], [7.684, 6.827, 12.746], [4.367, 3.67, 6.311], [4.968, 8.126, 11.84], [9.09, 9.362, 11.406], [10.546, 4.654, 10.931], [1.386, 4.108, 11.644], [2.144, 10.32, 13.896], [2.022, 5.938, 6.143], [6.277, 7.185, 8.161], [4.136, 6.76, 12.153], [3.202, 4.806, 6.177], [3.911, 0.792, 6.846], [8.727, 9.536, 7.358], [6.503, 2.554, 9.693], [3.847, 7.892, 7.912], [3.651, 0.135, 13.426], [3.892, 2.138, 5.888], [4.679, 3.568, 7.901], [0.535, 7.675, 8.246], [0.061, 2.708, 6.437], [8.79, 1.474, 10.727], [7.195, 4.681, 5.939], [7.486, 8.92, 6.526], [1.434, 8.998, 8.49], [0.747, 5.16, 5.426], [6.563, 7.838, 12.096], [3.81, 9.864, 6.066], [10.426, 6.978, 9.605], [6.829, 0.233, 11.078], [8.384, 7.695, 13.896], [5.676, 3.643, 14.389], [7.202, 4.192, 7.477], [10.064, 4.243, 6.088], [8.936, 6.592, 11.719], [4.062, 5.46, 11.165], [5.148, 2.332, 8.829], [7.341, 6.294, 5.878], [0.371, 0.977, 8.693], [6.16, 4.003, 12.892], [2.274, 0.186, 10.385], [2.702, 7.331, 5.554], [9.688, 4.899, 7.54], [8.979, 2.593, 8.513], [5.714, 4.137, 5.461], [2.56, 5.011, 10.968], [4.96, 4.306, 11.852], [8.368, 5.066, 9.713], [9.943, 1.676, 7.562], [4.38, 9.322, 12.725], [5.21, 1.019, 7.842], [3.179, 5.462, 16.189], [10.293, 0.216, 23.577], [1.358, 0.772, 17.59], [1.35, 8.726, 17.738], [1.544, 2.609, 21.561], [3.296, 4.026, 22.042], [1.544, 1.364, 23.149], [8.55, 6.608, 23.152], [10.268, 4.707, 17.966], [6.796, 4.028, 22.042], [8.564, 2.3, 19.446], [8.491, 0.93, 17.807], [8.4, 7.728, 19.568], [3.292, 9.166, 16.032], [6.876, -0.232, 18.182], [6.763, 6.517, 19.716], [8.555, 7.858, 21.57], [0.845, 7.625, 14.575], [1.546, 5.137, 21.762], [10.297, 9.273, 22.055], [1.547, 7.858, 21.569], [3.038, 5.148, 18.222], [10.161, 1.058, 19.63], [10.3, 7.905, 23.531], [3.295, 7.907, 23.525], [8.545, 1.362, 23.147], [3.293, 2.659, 23.517], [6.778, 1.225, 19.641], [6.99, 5.048, 18.28], [10.294, 2.658, 23.522], [5.044, -0.112, 21.758], [10.263, 8.787, 19.848], [6.846, -0.222, 16.029], [6.81, 3.767, 19.926], [3.301, 6.59, 19.643], [5.051, 7.544, 19.413], [1.388, 9.268, 15.434], [5.047, 5.141, 21.754], [8.417, 8.799, 17.883], [6.793, 2.658, 23.513], [5.312, 8.784, 17.746], [3.293, 9.275, 22.051], [5.221, 9.164, 15.672], [3.3, 5.464, 23.57], [8.514, 3.614, 17.855], [8.547, -0.115, 21.763], [10.201, 3.756, 19.864], [10.059, 9.672, 16.027], [5.198, 0.98, 17.64], [3.295, 0.218, 23.573], [5.033, 5.969, 17.995], [1.543, -0.114, 21.764], [5.042, 2.614, 21.558], [6.795, 9.276, 22.05], [3.515, 1.296, 19.568], [6.797, 5.464, 23.569], [1.186, 6.078, 18.576], [8.551, 2.609, 21.561], [8.548, 5.138, 21.758], [10.201, -0.278, 18.033], [5.126, 2.425, 19.332], [5.044, 1.364, 23.143], [5.048, 6.611, 23.148], [10.296, 5.463, 23.574], [10.297, 4.024, 22.046], [6.769, 9.041, 19.906], [1.547, 6.61, 23.153], [10.129, 5.503, 16.116], [6.798, 7.906, 23.522], [3.293, 9.003, 19.868], [5.046, 7.863, 21.566], [6.793, 0.218, 23.571], [1.624, 7.783, 19.48], [5.674, 3.514, 17.485], [8.965, 7.415, 16.025], [3.279, -0.244, 18.049], [3.673, 1.33, 12.346], [4.705, 0.507, 14.628], [3.518, 3.856, 19.701], [7.03, 5.38, 13.084], [1.414, 5.535, 14.942], [6.104, 1.927, 15.869], [5.522, 7.54, 14.766], [1.548, 2.272, 19.343], [9.983, 8.221, 12.624], [1.36, 4.297, 13.214], [8.967, 6.154, 18.563], [1.545, 3.765, 17.659], [7.29, 5.97, 16.501], [5.321, 5.6, 15.648], [7.593, 9.463, 12.626]]}, "run_times": ["melt and quench of 2 cells with the learned potential PET-MAD, 64 runs (162 atoms): 2,185 to 7,418 s each on 4 vCPUs (AMD EPYC, Intel Xeon).", "r²SCAN relaxation in VASP, 126 runs (162 atoms): 1,263 to 5,955 s each on 16 vCPUs (AMD EPYC, Intel Xeon).", "HSE06 single point in VASP, 4 runs (162 atoms): 1,555 to 2,656 s each on 16 vCPUs (AMD EPYC)."]}